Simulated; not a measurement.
{"material": "amorphous Hf₇₁Zr₂₂Al₇ oxide", "family": "amorphous high-κ oxides", "design": {"base": "Hf", "second": "Al", "second_percent": 7, "third": "Zr", "third_percent": 22, "fourth": null, "fourth_percent": 0, "nitrogen": 0}, "nominal_atomic_percent": {"Al": 2.36, "Hf": 23.95, "O": 66.27, "Zr": 7.42}, "method": "One cell of this glass, which learned potentials quenched from the melt and DFT then relaxed. One cell's values scatter about the glass's. Springs kept the hot anions from pairing. So fast a quench leaves more disorder than a real glass has, and the composition may really crystallise or unmix. VASP then calculated the cells in r²SCAN+rVV10 at one k-point, without spin. A cell counts as relaxed if no force is over 0.15 eV/Å. A learned potential proposes how the ions follow a strain or a field, and directions in which it slides are pinned. That can leave one cell's modulus a fifth too high. The moduli are Voigt's averages, an upper bound. Neighbours are counted within 1.32 times the cation's usual distance to its three nearest anions, and their means are over the cations. The mean bond length averages each kind of bond's median. The formation energy is from the elements' crystals and molecules, whose runs had their own cutoff and k-meshes, with no correction. The electrons' responses are plain r²SCAN's. The spectrum is of independent electrons on a finer mesh, with the empty bands raised by HSE06's shift. Tauc's line is fitted where α is 30,000 to 200,000 per cm, and no gap is given where it ends well below the cells' lowest transitions. The index is at 633 nm, from ε∞ in a finite field, with that spectrum's dispersion.", "check_against_measurements": {"summary": "Against measurements on dense films and bulk glasses of oxides and oxynitrides, this method's mean error, and its root-mean-square error in a change, were: density 1% low and 5% (45 cases); Young's modulus 18% low and 21% (29 cases); index 1% high and 3% (34 cases); dielectric constant κ 3% low and 37% (76 cases); Tauc gap 13% low and 23% (31 cases, and 1 with no value). Over amorphous materials of all sorts, they were 1% high and 2% for 50 bond lengths, and 1% high and 13% for 53 coordination numbers. No formation energy or thermal conductivity was compared.", "properties": {"density": {"bar": "met", "least_change_taken_as_resolved": "12%"}, "Young's modulus": {"bar": "missed, with an error in a change of 21% (23% among films), against a bar of 11% and 64% for predicting no change", "least_change_taken_as_resolved": "26%"}, "refractive index": {"bar": "missed, with an error in a change of 4.1% among films, against a bar of 3.5% and 19% for predicting no change", "least_change_taken_as_resolved": "7%"}, "dielectric constant κ": {"bar": "missed, with an error in a change of 37% (45% among films), against a bar of 15% and 90% for predicting no change", "least_change_taken_as_resolved": "57%"}, "Tauc gap": {"bar": "missed, with an error in a change of 23%, against a bar of 9% and 39% for predicting no change", "least_change_taken_as_resolved": "26%"}, "mean bond length": {"bar": "missed, with an error in a change of 2.7% among films, against a bar of 2% and 22% for predicting no change", "least_change_taken_as_resolved": "4%"}, "mean coordination number": {"bar": "missed, with an error in a change of 13% (15% among films), against a bar of 10% and 69% for predicting no change", "least_change_taken_as_resolved": "17%"}}}, "atoms_in_the_cell": {"Al": 4, "Hf": 24, "O": 68, "Zr": 7}, "density_g_per_cm3": 8.003, "youngs_modulus_gpa": 151.224, "mean_coordination": 6.2, "mean_bond_length_angstrom": 2.087, "formation_energy_ev_per_atom": -3.657, "static_dielectric_constant": 17.253, "refractive_index": 2.069, "tauc_gap_ev": 5.426, "bulk_modulus_gpa": 116.002, "shear_modulus_gpa": 58.946, "electronic_dielectric_constant": 4.157, "hse06_gap_between_levels_at_gamma_ev": 5.106, "failures": [], "structure_from_the_learned_potential": {"cubic_cell_side_angstrom": 10.845, "positions_angstrom": {"Al": [[10.422, 1.225, 0.903], [5.603, 7.925, 10.273], [3.758, 4.131, 3.042], [4.905, 0.444, 6.863]], "Hf": [[10.237, 0.04, 3.995], [6.316, 8.626, 7.092], [6.366, 1.873, 1.187], [8.529, 9.926, 9.975], [8.147, 2.734, 3.734], [8.766, 0.309, 6.94], [0.506, 3.27, 3.332], [1.271, 9.237, 10.462], [4.697, 6.972, 4.555], [10.515, 8.522, 7.033], [6.685, 10.633, 4.422], [2.997, 1.286, 4.626], [6.549, 4.806, 6.09], [8.959, 4.008, 0.72], [9.759, 6.871, 1.412], [2.97, 8.404, 7.623], [1.337, 7.884, 4.195], [2.867, 2.344, 8.051], [4.089, 10.819, 9.673], [3.891, 5.627, 9.214], [2.525, 4.945, 6.187], [7.405, 9.003, 1.931], [7.762, 5.974, 8.907], [2.955, 1.815, 1.096]], "O": [[7.077, 4.171, 8.011], [1.042, 1.411, 4.162], [4.17, 7.633, 9.23], [6.789, 1.353, 3.039], [9.63, 1.389, 2.505], [0.868, 4.513, 4.879], [9.367, 2.258, 7.307], [0.614, 6.762, 2.577], [6.645, 6.102, 4.529], [0.288, 7.491, 0.039], [4.728, 5.582, 2.902], [8.772, 8.459, 0.529], [3.35, 0.581, 2.753], [2.631, 1.88, 9.93], [4.53, 3.024, 1.87], [7.825, 0.711, 8.849], [9.775, 9.957, 8.373], [2.387, 10.0, 8.925], [3.99, 5.437, 0.458], [8.407, 8.714, 6.502], [3.415, 8.375, 3.505], [6.464, 8.554, 4.911], [1.006, 2.126, 1.454], [3.819, 4.049, 7.936], [4.808, 1.135, 0.314], [6.07, 7.471, 1.192], [9.367, 7.155, 8.525], [3.041, 0.897, 6.613], [9.325, 4.549, 9.168], [0.642, 9.551, 3.298], [8.716, 5.332, 5.9], [0.478, 5.59, 7.268], [5.72, 9.817, 2.7], [4.935, 9.45, 0.055], [10.539, 10.496, 0.092], [1.419, 3.221, 7.026], [8.428, 7.298, 2.874], [9.871, 2.879, 4.763], [4.796, 1.437, 8.332], [9.636, 4.09, 2.601], [2.141, 4.346, 2.305], [6.86, 3.164, 5.123], [8.45, 9.794, 3.422], [8.111, 5.819, 0.39], [7.068, 3.182, 10.61], [2.591, 10.618, 0.532], [4.699, 9.8, 7.896], [6.761, 6.654, 7.27], [2.869, 6.368, 7.571], [2.575, 8.074, 0.876], [1.979, 5.457, 9.924], [2.659, 6.369, 4.734], [7.507, 10.819, 0.69], [9.529, 2.285, 10.64], [8.384, 0.871, 4.979], [3.291, 3.229, 4.505], [5.942, 6.022, 9.902], [6.985, 8.577, 9.232], [10.401, 10.381, 5.966], [10.678, 5.185, 0.499], [6.694, 10.703, 6.618], [4.886, 0.507, 5.061], [7.209, 3.779, 2.083], [1.014, 8.018, 8.607], [4.605, 5.233, 5.753], [1.623, 8.678, 6.127], [10.362, 7.541, 5.17], [4.5, 7.998, 6.299]], "Zr": [[5.926, 5.438, 1.203], [10.306, 4.027, 6.358], [3.823, 9.53, 1.91], [8.306, 7.246, 4.94], [0.131, 6.045, 9.183], [1.95, 6.066, 1.052], [8.189, 2.693, 8.928]]}}, "structure_relaxed_by_dft": {"cubic_cell_side_angstrom": 10.828, "positions_angstrom": {"Al": [[10.385, 1.216, 0.899], [5.59, 7.91, 10.264], [3.768, 4.123, 3.041], [4.888, 0.444, 6.85]], "Hf": [[10.218, 0.048, 3.995], [6.305, 8.622, 7.087], [6.345, 1.872, 1.197], [8.526, 9.91, 9.968], [8.137, 2.733, 3.726], [8.752, 0.305, 6.932], [0.509, 3.267, 3.311], [1.274, 9.22, 10.444], [4.696, 6.969, 4.545], [10.512, 8.524, 7.023], [6.674, 10.622, 4.417], [2.988, 1.283, 4.625], [6.542, 4.796, 6.075], [8.956, 4.002, 0.707], [9.743, 6.854, 1.422], [2.972, 8.394, 7.613], [1.334, 7.86, 4.194], [2.834, 2.319, 8.037], [4.08, 10.809, 9.665], [3.892, 5.616, 9.177], [2.518, 4.93, 6.176], [7.391, 8.988, 1.932], [7.747, 5.991, 8.889], [2.943, 1.835, 1.104]], "O": [[7.046, 4.184, 8.004], [1.042, 1.41, 4.129], [4.16, 7.624, 9.22], [6.78, 1.349, 3.046], [9.588, 1.396, 2.493], [0.866, 4.508, 4.86], [9.326, 2.267, 7.293], [0.63, 6.742, 2.573], [6.638, 6.09, 4.513], [0.284, 7.481, 0.047], [4.712, 5.586, 2.89], [8.757, 8.439, 0.53], [3.341, 0.593, 2.753], [2.617, 1.885, 9.923], [4.55, 3.019, 1.878], [7.805, 0.702, 8.828], [9.773, 9.947, 8.371], [2.382, 9.993, 8.909], [3.99, 5.401, 0.442], [8.398, 8.742, 6.488], [3.402, 8.369, 3.508], [6.453, 8.538, 4.902], [0.982, 2.116, 1.442], [3.782, 4.03, 7.902], [4.785, 1.129, 0.333], [6.055, 7.455, 1.194], [9.36, 7.154, 8.487], [3.027, 0.868, 6.604], [9.281, 4.556, 9.193], [0.635, 9.531, 3.291], [8.703, 5.311, 5.885], [0.5, 5.546, 7.271], [5.708, 9.8, 2.705], [4.93, 9.435, 0.057], [10.511, 10.469, 0.099], [1.4, 3.176, 6.979], [8.415, 7.289, 2.877], [9.869, 2.844, 4.742], [4.776, 1.448, 8.313], [9.63, 4.109, 2.592], [2.161, 4.299, 2.277], [6.85, 3.137, 5.133], [8.441, 9.777, 3.424], [8.091, 5.809, 0.405], [7.034, 3.187, 10.598], [2.577, 10.61, 0.534], [4.701, 9.79, 7.897], [6.777, 6.654, 7.227], [2.884, 6.365, 7.541], [2.584, 8.057, 0.856], [1.985, 5.478, 9.889], [2.655, 6.35, 4.72], [7.489, 10.797, 0.691], [9.498, 2.268, 10.608], [8.381, 0.865, 4.978], [3.29, 3.224, 4.502], [5.93, 6.024, 9.879], [6.98, 8.538, 9.219], [10.404, 10.381, 5.961], [10.679, 5.172, 0.493], [6.675, 10.692, 6.607], [4.868, 0.494, 5.051], [7.211, 3.759, 2.083], [1.025, 8.003, 8.599], [4.603, 5.232, 5.743], [1.626, 8.665, 6.112], [10.348, 7.519, 5.177], [4.498, 8.0, 6.286]], "Zr": [[5.923, 5.413, 1.195], [10.291, 4.006, 6.332], [3.814, 9.523, 1.909], [8.289, 7.249, 4.943], [0.128, 6.032, 9.175], [1.955, 6.05, 1.043], [8.146, 2.695, 8.911]]}}, "run_times": ["melt and quench on the learned potential PET-MAD-S 1.6 (with VASP's single points, to correct its pressure), 6 runs (98 to 103 atoms): 4,079 to 8,638 s each on 4 vCPUs (AMD EPYC, Intel Xeon).", "r²SCAN+rVV10 relaxation in VASP, 6 runs (98 to 103 atoms): 354 to 826 s each on 16 vCPUs (AMD EPYC).", "r²SCAN response to a field in VASP, 4 runs (98 to 103 atoms): 934 to 2,095 s each on 16 vCPUs (AMD EPYC, Intel Xeon).", "r²SCAN+rVV10 force constants in VASP, 4 runs (98 to 103 atoms): 515 to 872 s each on 16 vCPUs (AMD EPYC).", "r²SCAN+rVV10 elastic constants in VASP, 6 runs (98 to 103 atoms): 835 to 2,017 s each on 16 vCPUs (AMD EPYC, Intel Xeon).", "HSE06 levels in VASP, 4 runs (98 to 103 atoms): 267 to 418 s each on 16 vCPUs (AMD EPYC).", "r²SCAN optical spectrum in VASP, 4 runs (98 to 103 atoms): 553 to 922 s each on 16 vCPUs (AMD EPYC, Intel Xeon)."]}